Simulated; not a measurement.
{"property": "how strain changes a point defect's energies", "host": "fcc Cu", "formula": "Cu", "defect": "Ta on a site of Cu", "symbol": "Ta_Cu", "method": "Plane-wave PAW DFT, in a supercell of 108 sites with 6×6×6 k-points, Methfessel–Paxton smearing of 0.2 eV and the defect's own symmetry, at 0 K and without vibrations, dispersion or spin–orbit coupling. It started on that site and was rattled and relaxed, and no other site was searched. PBEsol relaxed the atoms to 0.005 eV/Å without strain, and to 0.01 at each strain of the series. r²SCAN and RPBE each moved the atoms again, without strain. Each method has its own lattice and elastic constants, and its cutoff's middle is 390 eV in PBEsol, 450 eV in r²SCAN and 390 eV in RPBE. Each relaxed cell was searched for lower electronic states of that symmetry. A strained one starts from the unstrained structure and magnetic order, so another form may come lower under strain. Dipoles come from the stress less the perfect supercell's, averaged over the defect's own symmetry.", "known_error": "On about 4×4×4 k-points the main method (PBEsol, or RPBE in Fe, Co and Ni) missed 63 measured volumes of solutes and vacancies in elemental metals by just over 25% of their mean size on average, with every clear sign right, which narrowly fails a mark that was set beforehand. It was worst in iron and for both vacancies that were checked, whose contractions came out about twice the measured ones. No compound was checked. The series' departures from straight lines depend on the k-mesh, and are unsure.", "definitions": "Strain and stress are positive in tension. The conventional cell's a lies along x and its b in the plane of x and y, and tensors are listed as xx, yy, zz, yz, xz and xy. The elastic dipole is minus the formation energy's slope in the strain, with the atoms' chemical potentials fixed. The relaxation volume is that energy's slope in the pressure, where 1 Å³ is 6.24 meV/GPa. It's the crystal's change of volume at a fixed number of sites. An atom's listed neighbours are only its nearest, and may leave out bonds that are over about a tenth longer. Under biaxial strain the crystal is a film on the named plane with a free face, and under uniaxial stress a bar along the named direction with free sides, both by linear elasticity.", "notes": [], "host_crystal": {"space_group": "Fm-3m", "a_b_c_Å": {"PBEsol": [3.563, 3.563, 3.563], "r²SCAN": [3.576, 3.576, 3.576], "RPBE": [3.673, 3.673, 3.673]}, "volume_per_atom_Å3": {"PBEsol": 11.31, "r²SCAN": 11.43, "RPBE": 12.39}, "bulk_modulus_GPa": {"PBEsol": 168, "r²SCAN": 163, "RPBE": 124}, "elastic_constants_in_PBEsol_GPa": {"C11": 210, "C12": 148, "C44": 93}}, "structure_in_PBEsol": {"point_group_within_0.04_Å": "m-3m", "in_words": "One Ta has 12 Cu at 2.58 Å, and lies on a site of Cu, which in the perfect crystal has 12 neighbours at a mean 2.52 Å.", "nearest_atoms_Å": ["Ta 0.00 0.00 0.00", "Cu 1.82 1.82 0.00", "Cu 1.82 0.00 1.82", "Cu 1.82 0.00 -1.82", "Cu -1.82 1.82 0.00", "Cu -1.82 -1.82 0.00", "Cu 0.00 -1.82 -1.82", "Cu -1.82 0.00 1.82", "Cu 0.00 1.82 1.82", "Cu 0.00 -1.82 1.82", "Cu 1.82 -1.82 0.00", "Cu -1.82 0.00 -1.82", "Cu 0.00 1.82 -1.82"]}, "Bader_charges_and_volumes_in_PBEsol": "Ta +1.09 e and 13.5 Å³", "elastic_dipole_eV": {"PBEsol": [8.0, 8.0, 8.0, 0.0, 0.0, 0.0], "r²SCAN": [8.0, 8.0, 8.0, 0.0, 0.0, 0.0], "RPBE": [5.8, 5.8, 5.8, 0.0, 0.0, 0.0]}, "relaxation_volume_Å3": {"PBEsol": 7.7, "r²SCAN": 7.9, "RPBE": 7.5}, "slopes_of_the_formation_energy": {"meV_per_%_of_biaxial_strain": {"(1 1 1)": {"PBEsol": -103, "r²SCAN": -103, "RPBE": -76}}, "meV_per_%_of_strain_under_uniaxial_stress": {"[1 0 0]": {"PBEsol": -14, "r²SCAN": -14, "RPBE": -11}}}, "agreement_of_the_methods": "Each of the defect's volumes and slopes has 3 methods. Of the 3 that aren't close to zero, they agree on every sign, and their range is a median 22% of the largest size.", "series_in_PBEsol": {"hydrostatic_pressure": {"volume_change_%": [-1.5, 0.0, 1.5], "pressure_GPa": [2.62, 0.0, -2.42], "defect": {"change_in_formation_energy_meV": [125, 0, -116], "mean_distance_from_Ta_to_its_12_nearest_Cu_Å": [2.567, 2.579, 2.592]}}, "biaxial_strain_on_(1 1 1)": {"strain_%": [-2.0, -1.0, 0.0, 1.0, 2.0], "stress_GPa": [-7.39, -3.45, 0.0, 3.0, 5.59], "volume_change_per_unit_strain": 1.28, "defect": {"change_in_formation_energy_meV": [205, 102, 0, -103, -203], "mean_distance_from_Ta_to_its_12_nearest_Cu_Å": [2.56, 2.569, 2.579, 2.589, 2.599]}}, "uniaxial_stress_along_[1 0 0]": {"strain_%": [-1.0, 0.0, 1.0], "stress_GPa": [-0.84, 0.0, 0.92], "volume_change_per_unit_strain": 0.17, "defect": {"change_in_formation_energy_meV": [10, 0, -18], "mean_distance_from_Ta_to_its_12_nearest_Cu_Å": [2.578, 2.579, 2.58]}}}, "run_times": ["PBEsol relaxation, in the DFT code (108 atoms): 49 s on 16 vCPUs (AMD EPYC).", "PBEsol relaxation and search for lower states of the perfect supercell, in the DFT code (108 atoms): 97 s on 16 vCPUs (AMD EPYC).", "PBEsol relaxation and search for lower states, in the DFT code (108 atoms): 348 s on 16 vCPUs (AMD EPYC).", "PBEsol relaxations and searches for lower states under strain of the perfect supercell, in the DFT code, 3 runs (108 atoms): 188 to 778 s each on 16 vCPUs (AMD EPYC).", "PBEsol relaxations and searches for lower states under strain, in the DFT code, 3 runs (108 atoms): 410 to 1,464 s each on 16 vCPUs (AMD EPYC).", "r²SCAN relaxation and search for lower states of the perfect supercell, in the DFT code (108 atoms): 186 s on 16 vCPUs (AMD EPYC).", "r²SCAN relaxation and search for lower states, in the DFT code (108 atoms): 389 s on 16 vCPUs (AMD EPYC).", "RPBE relaxation and search for lower states of the perfect supercell, in the DFT code (108 atoms): 114 s on 16 vCPUs (AMD EPYC).", "RPBE relaxation and search for lower states, in the DFT code (108 atoms): 230 s on 16 vCPUs (AMD EPYC)."]}